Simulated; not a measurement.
{"formula": "CrCo2", "space_group": "Cmcm", "property": "magnetic moments under pressure", "method": {"name": "r²SCAN, from cells of slightly less and more volume with the shape and atoms relaxed, at 0 K", "program": "dft", "known_error": "In our tests of r²SCAN on three strongly magnetic metals, the net moment's fall with pressure was within 12% of the measured one in two of them, but three times too small in YFe₂, and in 29 crystals whose d ln m/d ln V was 1 or more, another meta-GGA found no magnetic order in half, and typically differed by a factor of two in the rest."}, "notes": ["r²SCAN can give V, Cr or Mn moments that are too large, or that the real metal lacks, and may then make it far too soft. In one test, on ten metals in which a third or more of the atoms were of those elements and had at least 1 μB, three bulk moduli were 24 to 43% below the measured ones, and the rest within 18%.", "The remaining notes are on the crystal's structure and ground state.", "r²SCAN puts the magnetic metals Cr, Fe and Co too low in energy beside many of their compounds, so one that has been made can seem unstable, most of all where that element is among its competing phases.", "r²SCAN can give a metal moments that are too large, or that the real one lacks, and can choose the wrong order."], "caution": "The crystal's structure or ground state is in some doubt; see the notes after the results.", "structure": {"cell": {"a": 2.562, "b": 12.79, "c": 4.053}, "sites": [["Cr", "4c", 0, 0.1065, 0.25], ["Co", "4c", 0, 0.4419, 0.25], ["Co", "4c", 0, 0.7755, 0.25]], "relaxed_in": "r²SCAN", "starting_structure": "a calculated one from the Alexandria database"}, "values": {"log_moment_slope_with_log_volume": 2.73, "hydrostatic_bulk_modulus_GPa": 137}, "ground_state": {"method": "r²SCAN", "program": "dft", "energy_above_hull_meV_per_atom": 242, "magnetic_order": "antiferromagnetic"}, "notes_on_the_results": {"notes": ["With 2% less and more volume (steps of 0.02 in ln V), and the shape and atoms relaxed, in the same magnetic order, the pressure changes by +2.92 and −2.58 GPa, which is a bulk modulus of 137 GPa. Each 1% of volume changes a by 0.49%, b by 0.17% and c by 0.34%.", "The integral of the spin density's size, which is 1.66 μB per atom, changes by −5.61% when squeezed and by +5.32% when stretched, so d ln m/d ln V is 2.73.", "The remaining notes are on the crystal's structure and ground state.", "Learned potentials relaxed some other structures of this formula and put them higher, and DFT didn't calculate them, so one may still be lower.", "In its magnetic order, a distortion strains the crystal by up to 0.3% and shifts atoms by up to 0.07 Å, which is averaged out in the structure that is given."]}, "run_times": {"this_property": ["r²SCAN relaxation in a fixed cell, 9 runs (12 atoms, 640 k-points, spin-polarised): from 23 s (1 step) to 55 s (5 steps) on 16 vCPUs (AMD EPYC), summing to 5.6 min."]}}